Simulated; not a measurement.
{"formula": "CaVO3", "space_group": "Pnma", "property": "magnetic ground state among collinear orders", "method": {"name": "r²SCAN+U (U = 1 eV on V)", "program": "dft", "known_error": "On oxides and halides with a U in our tests, it told rightly whether a magnet has a net moment or is an antiferromagnet in 158 of 184, missed measured ordered moments by 0.3 μB on average, and gave an order to 10 of 11 that really have none."}, "notes": ["The moments are spins alone, and a site's is that within a sphere whose radius is about 0.4 of its atom's shortest bond.", "A label such as O2 counts that element's sites, in the structure's order.", "A U can give moments to a compound with one d electron that really has none, as it does the metal SrVO₃, and VO₂, whose ions really pair."], "caution": "Some of these results are doubtful; see the notes after them.", "values": {"magnetic_order": "antiferromagnetic", "kind_of_order_is_decided_in_this_method": true, "net_moment_μB_per_formula_unit": 0.0, "site_moments_μB": {"V": [0.75, -0.75], "O2": [0.04, -0.04]}, "list_of_orders": [{"order": "the ground state's order (spins opposed in none of the V–V pairs at 3.75 Å, all at 3.83 Å and none at 5.30 Å)", "energy_meV_per_magnetic_atom": -32}, {"order": "spins opposed in half of the V–V pairs at 3.75 Å, all at 3.83 Å and half at 5.30 Å", "energy_meV_per_magnetic_atom": -23}, {"order": "spins opposed in half of the V–V pairs at 3.75 Å, all at 3.83 Å and all at 5.30 Å", "energy_meV_per_magnetic_atom": -22}, {"order": "spins opposed in none of the V–V pairs at 3.75 Å, half at 3.83 Å and none at 5.30 Å", "energy_meV_per_magnetic_atom": -15.5}, {"order": "spins opposed in all of the V–V pairs at 3.75 Å, all at 3.83 Å and none at 5.30 Å", "energy_meV_per_magnetic_atom": -15.5}, {"order": "parallel spins", "energy_meV_per_magnetic_atom": 0}]}, "structure": {"cell": {"a": 5.304, "b": 7.666, "c": 5.296}, "sites": [["Ca", "4c", 0.036, 0.25, 0.4959], ["V", "4a", 0, 0, 0], ["O", "4c", 0.4849, 0.25, 0.5682], ["O", "8d", 0.2188, 0.5347, 0.7016]], "relaxed_in": "r²SCAN+U (U = 1 eV on V)", "starting_structure": "a calculated one from the Materials Project"}, "measured": ["Measurements find no magnetic order (quoted by Varignon et al., Nature Communications, 2019)."], "ground_state": {"method": "r²SCAN+U", "program": "dft", "energy_above_hull_meV_per_atom": 0}, "notes_on_the_results": {"notes": ["By their coarse meshes of k-points, the list's energies can be several meV off.", "In r²SCAN the crystal comes out ferromagnetic instead.", "Spins are parallel out to 3.75 Å, and opposed in all of the V–V pairs at 3.83 Å and in none at 5.30 Å. The spins form alternating (010) layers, 3.8 Å apart. The pairs that O bridges at over 140° are V–O–V at 3.75 Å (156°), all parallel; and V–O–V at 3.83 Å (158°), all opposed.", "This is the lowest state found from 18 collinear starts. The list's distances and energies, per V, are from rougher runs with fewer k-points, on the structure relaxed from parallel spins. With the two compared states relaxed and with the full k-points, this state lies 35 meV per V below parallel spins. The list leaves out further states, from −6.9 up. In the list, the state at 0 is a metal.", "The electrons with a U may settle in several states, and this is the lowest that a search found in this cell."]}}